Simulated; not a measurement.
{"series": "Permittivity and gap: a (hkl) superlattice of perovskite SrTiO₃ and BaTiO₃, with 3 and 1 planes of cations in turn, stress-free", "what_changes": "the layers' plane", "about": "These values are gathered from the members' own records, and the series may have further members that aren't given here. A pair of members is compared in the methods that have both. The methods disagree on it if two put it in opposite orders, each by more than any stated margin, and it's otherwise too close to tell if one is within that margin. Signs are counted likewise. A percentage is null where the mean size is within the margin. Agreement between methods doesn't show that they're right.", "quantities": [{"quantity": "1000 over the static permittivity normal to the layers", "methods_and_checks": ["DFT in VASP at 0 K, in small ordered cells, from structures that the learned potential PET-MAD proposed. Each functional has its own relaxations. A ferroelectric cell's permittivity is that of one frozen domain. So a dopant or strain that makes it more polar can lower it here, and yet raise it at room temperature, by bringing the Curie point nearer. No such permittivity has a check against measurements. Of the checks against measurements that bear on such cells, r²SCAN+rVV10 passed 2 and missed 2, as the members' records say. None was of a superlattice. Undoped SrTiO₃ is slightly ferroelectric here in r²SCAN+rVV10 and PBEsol, but not in the LDA, so a change that undoes this can raise its permittivity. The real crystal isn't polar even when cold, because of its ions' quantum motion, which is left out here."], "members": [{"member": "(001)", "note": "By formal charges, its ions' shifts give a polarisation in µC/cm² of 14.6 in r²SCAN+rVV10, 16.4 in PBEsol and 9.2 in the LDA. Its own record lists a doubt.", "r²SCAN+rVV10": 6.9, "PBEsol": 5.3, "LDA": 1.6}, {"member": "(110)", "note": "By formal charges, its ions' shifts give a polarisation in µC/cm² of 14.5 in r²SCAN+rVV10, 16.6 in PBEsol and 7.3 in the LDA. Its own record lists a doubt.", "r²SCAN+rVV10": 5.5, "PBEsol": 5.7, "LDA": 0.5}, {"member": "(111)", "note": "By formal charges, its ions' shifts give a polarisation in µC/cm² of 14.4 in r²SCAN+rVV10, 16.6 in PBEsol and 8.4 in the LDA. Its own record lists a doubt.", "r²SCAN+rVV10": 4.6, "PBEsol": 5.1, "LDA": 1.4}], "agreement": {"margin": 0.3, "all methods": {"on_each_member's_sign": {"agree": 3, "disagree": 0}, "on_each_pair's_order": {"agree": 0, "disagree": 2, "too_close_to_tell": 1}}, "PBEsol against r²SCAN+rVV10": {"on_each_member's_sign": {"agree": 3, "disagree": 0}, "on_each_pair's_order": {"agree": 1, "disagree": 1, "too_close_to_tell": 1}, "mean_difference": -0.3, "mean_absolute_difference_as_percent_of_the_mean_size": 13.5, "mean_absolute_difference_in_changes_between_members_as_percent_of_their_mean_size": 91.3}, "LDA against r²SCAN+rVV10": {"on_each_member's_sign": {"agree": 3, "disagree": 0}, "on_each_pair's_order": {"agree": 1, "disagree": 1, "too_close_to_tell": 1}, "mean_difference": -4.5, "mean_absolute_difference_as_percent_of_the_mean_size": 79.4, "mean_absolute_difference_in_changes_between_members_as_percent_of_their_mean_size": 91.3}}}, {"quantity": "1000 over the mean static permittivity", "methods_and_checks": ["DFT in VASP at 0 K, in small ordered cells, from structures that the learned potential PET-MAD proposed. Each functional has its own relaxations. A ferroelectric cell's permittivity is that of one frozen domain. So a dopant or strain that makes it more polar can lower it here, and yet raise it at room temperature, by bringing the Curie point nearer. No such permittivity has a check against measurements. Of the checks against measurements that bear on such cells, r²SCAN+rVV10 passed 2 and missed 2, as the members' records say. None was of a superlattice. Undoped SrTiO₃ is slightly ferroelectric here in r²SCAN+rVV10 and PBEsol, but not in the LDA, so a change that undoes this can raise its permittivity. The real crystal isn't polar even when cold, because of its ions' quantum motion, which is left out here."], "members": [{"member": "(001)", "note": "By formal charges, its ions' shifts give a polarisation in µC/cm² of 14.6 in r²SCAN+rVV10, 16.4 in PBEsol and 9.2 in the LDA. Its own record lists a doubt.", "r²SCAN+rVV10": 5.0, "PBEsol": 5.8, "LDA": 2.3}, {"member": "(110)", "note": "By formal charges, its ions' shifts give a polarisation in µC/cm² of 14.5 in r²SCAN+rVV10, 16.6 in PBEsol and 7.3 in the LDA. Its own record lists a doubt.", "r²SCAN+rVV10": 4.1, "PBEsol": 5.2, "LDA": 0.9}, {"member": "(111)", "note": "By formal charges, its ions' shifts give a polarisation in µC/cm² of 14.4 in r²SCAN+rVV10, 16.6 in PBEsol and 8.4 in the LDA. Its own record lists a doubt.", "r²SCAN+rVV10": 4.9, "PBEsol": 5.4, "LDA": 1.7}], "agreement": {"margin": 0.3, "all methods": {"on_each_member's_sign": {"agree": 3, "disagree": 0}, "on_each_pair's_order": {"agree": 1, "disagree": 0, "too_close_to_tell": 2}}, "PBEsol against r²SCAN+rVV10": {"on_each_member's_sign": {"agree": 3, "disagree": 0}, "on_each_pair's_order": {"agree": 1, "disagree": 0, "too_close_to_tell": 2}, "mean_difference": 0.8, "mean_absolute_difference_as_percent_of_the_mean_size": 17.1, "mean_absolute_difference_in_changes_between_members_as_percent_of_their_mean_size": 66.7}, "LDA against r²SCAN+rVV10": {"on_each_member's_sign": {"agree": 3, "disagree": 0}, "on_each_pair's_order": {"agree": 2, "disagree": 0, "too_close_to_tell": 1}, "mean_difference": -3.03, "mean_absolute_difference_as_percent_of_the_mean_size": 65.0, "mean_absolute_difference_in_changes_between_members_as_percent_of_their_mean_size": 55.6}}}, {"quantity": "the permittivity between fields of ±1 MV/cm normal to the layers", "methods_and_checks": ["DFT in VASP at 0 K, in small ordered cells, from structures that the learned potential PET-MAD proposed. Each functional has its own relaxations. Of the checks against measurements that bear on such cells, r²SCAN+rVV10 passed none and missed 1, as the members' records say. None was of a superlattice."], "members": [{"member": "(001)", "note": "The field switches it in every functional. Its own record lists a doubt.", "r²SCAN+rVV10": 268.0, "PBEsol": 272.0, "LDA": 240.0}, {"member": "(110)", "note": "The field switches it in every functional. Its own record lists a doubt.", "r²SCAN+rVV10": 328.0, "PBEsol": 346.0, "LDA": 277.0}, {"member": "(111)", "note": "The field switches it in every functional. Its own record lists a doubt.", "r²SCAN+rVV10": 348.0, "PBEsol": 379.0, "LDA": 303.0}], "agreement": {"margin": 9.1, "all methods": {"on_each_member's_sign": {"agree": 3, "disagree": 0}, "on_each_pair's_order": {"agree": 3, "disagree": 0}}, "PBEsol against r²SCAN+rVV10": {"on_each_member's_sign": {"agree": 3, "disagree": 0}, "on_each_pair's_order": {"agree": 3, "disagree": 0}, "mean_difference": 17.7, "mean_absolute_difference_as_percent_of_the_mean_size": 5.6, "mean_absolute_difference_in_changes_between_members_as_percent_of_their_mean_size": 33.8}, "LDA against r²SCAN+rVV10": {"on_each_member's_sign": {"agree": 3, "disagree": 0}, "on_each_pair's_order": {"agree": 3, "disagree": 0}, "mean_difference": -41.3, "mean_absolute_difference_as_percent_of_the_mean_size": 13.1, "mean_absolute_difference_in_changes_between_members_as_percent_of_their_mean_size": 28.8}}}, {"quantity": "the gap, in eV", "methods_and_checks": ["DFT in VASP at 0 K, in small ordered cells, from structures that the learned potential PET-MAD proposed. Each functional has its own relaxations, but for the hybrids and any G₀W₀, which are on the r²SCAN+rVV10 structures. Of the checks against measurements that bear on such cells, HSE06 passed 1 and missed none, as the members' records say. None was of a superlattice."], "members": [{"member": "(001)", "note": "Its own record lists a doubt.", "r²SCAN+rVV10": 2.38, "PBEsol": 2.05, "LDA": 1.91, "HSE06": 3.48, "dielectric-dependent hybrid": 3.42}, {"member": "(110)", "note": "Its own record lists a doubt.", "r²SCAN+rVV10": 2.38, "PBEsol": 2.02, "LDA": 1.9, "HSE06": 3.49, "dielectric-dependent hybrid": 3.43}, {"member": "(111)", "note": "Its own record lists a doubt.", "r²SCAN+rVV10": 2.4, "PBEsol": 2.03, "LDA": 1.91, "HSE06": 3.51, "dielectric-dependent hybrid": 3.44}], "agreement": {"margin": 0.02, "all methods": {"on_each_member's_sign": {"agree": 3, "disagree": 0}, "on_each_pair's_order": {"agree": 0, "disagree": 0, "too_close_to_tell": 3}}, "PBEsol against r²SCAN+rVV10": {"on_each_member's_sign": {"agree": 3, "disagree": 0}, "on_each_pair's_order": {"agree": 0, "disagree": 0, "too_close_to_tell": 3}, "mean_difference": -0.353, "mean_absolute_difference_as_percent_of_the_mean_size": 14.8, "mean_absolute_difference_in_changes_between_members_as_percent_of_their_mean_size": null}, "LDA against r²SCAN+rVV10": {"on_each_member's_sign": {"agree": 3, "disagree": 0}, "on_each_pair's_order": {"agree": 0, "disagree": 0, "too_close_to_tell": 3}, "mean_difference": -0.48, "mean_absolute_difference_as_percent_of_the_mean_size": 20.1, "mean_absolute_difference_in_changes_between_members_as_percent_of_their_mean_size": null}, "HSE06 against r²SCAN+rVV10": {"on_each_member's_sign": {"agree": 3, "disagree": 0}, "on_each_pair's_order": {"agree": 0, "disagree": 0, "too_close_to_tell": 3}, "mean_difference": 1.11, "mean_absolute_difference_as_percent_of_the_mean_size": 46.4, "mean_absolute_difference_in_changes_between_members_as_percent_of_their_mean_size": null}, "dielectric-dependent hybrid against r²SCAN+rVV10": {"on_each_member's_sign": {"agree": 3, "disagree": 0}, "on_each_pair's_order": {"agree": 0, "disagree": 0, "too_close_to_tell": 3}, "mean_difference": 1.04, "mean_absolute_difference_as_percent_of_the_mean_size": 43.7, "mean_absolute_difference_in_changes_between_members_as_percent_of_their_mean_size": null}}}]}